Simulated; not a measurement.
{"formula": "CaSnO3", "space_group": "Pnma", "property": "core-level shift in X-ray photoemission", "of": {"line": "O 1s", "reference": "IrO₂, in space group 136"}, "method": {"name": "r²SCAN without spin–orbit coupling, with a core electron taken out of one atom in a supercell of 80 atoms, and the valence electrons relaxed (ΔSCF). Our own script subtracts the reference crystal's result", "program": "VASP 6.6.1, with our DFT code and pydefect 0.10.1 for a charged supercell's images", "known_error": "In our tests on 16 lines of oxides with a gap, 11 shifts were 0.4 to 1.5 eV above the measured ones, by 1.1 on average, and the others, which were Ti's and those of the narrow-gap Bi₂O₂Se, were up to 0.8 below them."}, "notes": ["The hole leaves the supercell charged. The screening part includes a correction of +0.53 eV for its periodic images, with the electrons' permittivity of 3.9 to 4.0 that our DFT code gives in r²SCAN.", "Counted from the valence band's top, as the known error's measurements of such crystals are too, a shift tells as much of that top as of the atom's charge. Counted from the Fermi level, as most spectra are, the line would lie higher by up to that top's real distance from the conduction band. The top is r²SCAN's, whose error differs between kinds of state, so a small shift between two crystals with unlike tops may be the functional's.", "The sites of O are numbered as the structure lists them, and a value without a site is the mean over its atoms.", "A positive shift is a higher binding energy than the reference's. The initial-state part is from the level's depth in the ground state, and the screening part is positive where the hole is screened less well than in the reference. Satellites, vibrations and surfaces are left out.", "The level's depth is from the crystal's own cell, and the screening part from two runs of the supercell with the same settings, with the hole and without. There the hole's atom is a species of its own, and the others may have softer PAW files.", "The reference was calculated at its measured structure.", "The remaining notes are on the crystal's structure and ground state.", "The gap in r²SCAN is typically 20 to 30% too narrow, by our tests."], "values": {"binding_energy_from_the_valence_band_top_eV": 527.72, "binding_energy_shift_eV": -2.28, "initial_state_part_eV": -3.98, "screening_part_eV": 1.7, "binding_energy_from_the_valence_band_top_by_site_eV": {"O1": 527.72, "O2": 527.72}, "binding_energy_shift_by_site_eV": {"O1": -2.28, "O2": -2.28}, "initial_state_part_by_site_eV": {"O1": -3.99, "O2": -3.98}, "screening_part_by_site_eV": {"O1": 1.72, "O2": 1.69}, "counted_from": "the valence band's top", "reference_counted_from": "the Fermi level"}, "structure": {"cell": {"a": 5.684, "b": 7.894, "c": 5.513}, "sites": [["Ca", "4c", 0.0533, 0.25, 0.4859], ["Sn", "4a", 0, 0, 0], ["O", "4c", 0.4614, 0.25, 0.6036], ["O", "8d", 0.2013, 0.5543, 0.6979]], "relaxed_in": "r²SCAN", "starting_structure": "a measured one from the Crystallography Open Database"}, "ground_state": {"method": "r²SCAN", "program": "our DFT code", "energy_above_hull_meV_per_atom": 0, "magnetic_order": "none"}, "run_times": {"this_property": ["Our DFT code, r²SCAN DFPT permittivity and Born charges with their ground state (20 atoms, 36 k-points, further k-points of its own for the field's response): 19 s on 16 vCPUs (AMD EPYC).", "pydefect, image-charge correction: 1 s on 4 vCPUs (Intel Xeon).", "Its runs, timed or not, include those on its reference."]}}